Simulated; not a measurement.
{"formula": "CsTmSiS4", "space_group": "P2_12_12_1", "property": "band gap under pressure", "method": {"name": "r²SCAN+rVV10, from cells of slightly less and more volume with the shape and atoms relaxed, at 0 K", "program": "our DFT code", "known_error": "In our tests of r²SCAN on nine mostly stiff crystals without moments, the gap's dE/d ln V was on average 1.0 eV from the measured one and its dE/dP 7 meV per GPa, though a soft crystal's error per GPa can be many times that; none of those tests used our PAW files with 4f in the core."}, "notes": ["With 4f held in the core, the band edges are those of the other electrons, and the real crystal may have a 4f level between them.", "The remaining notes are on the crystal's structure and ground state.", "Tm is calculated as trivalent, with its 4f electrons held in the core, so their moment and levels are left out. Its PAW file is pslibrary's, regenerated with an added f projector that was set by agreement with VASP.", "Tm's empty 4f level may really lie below the conduction band, and narrow the gap.", "The gap in r²SCAN+rVV10 is usually too narrow, unless a real 4f level lies inside it."], "caution": "Some of these results are doubtful; see the notes after them.", "values": {"gap_slope_with_pressure_meV_per_GPa": -29.9, "gap_slope_with_log_volume_eV": 0.88, "least_direct_gap_slope_with_log_volume_eV": 0.91, "hydrostatic_bulk_modulus_GPa": 29.5}, "structure": {"cell": {"a": 6.25, "b": 6.625, "c": 17.516}, "sites": [["Cs", "4a", 0.0009, 0.0104, 0.0309], ["Tm", "4a", 0.2081, 0.5185, 0.7282], ["Si", "4a", 0.2099, 0.0211, 0.3321], ["S", "4a", 0.0578, 0.5158, 0.0958], ["S", "4a", 0.0632, 0.7458, 0.8523], ["S", "4a", 0.1011, 0.2454, 0.8431], ["S", "4a", 0.1039, 0.0787, 0.2194]], "relaxed_in": "r²SCAN+rVV10", "starting_structure": "a measured one from the Crystallography Open Database"}, "ground_state": {"method": "r²SCAN+rVV10", "program": "our DFT code", "energy_above_hull_meV_per_atom": 0, "band_gap_eV": 3.33, "magnetic_order_without_4f_moments": "none"}, "notes_on_the_results": {"notes": ["With 2% less and more volume (steps of 0.02 in ln V), and the shape and atoms relaxed, the pressure changes by +0.62 and −0.56 GPa, which is a bulk modulus of 29.5 GPa. Each 1% of volume changes a by 0.32%, b by 0.24% and c by 0.45%.", "The r²SCAN+rVV10 gap changes by −18 meV when squeezed and by +17 meV when stretched, so dE/d ln V is 0.88 eV and dE/dP is −29.9 meV per GPa.", "The least direct gap changes by −19 meV when squeezed and by +17 meV when stretched, so its dE/d ln V is 0.91 eV and its dE/dP is −30.9 meV per GPa.", "A slope of under 1 eV in the volume is within the method's error, so even its sign is unsure."]}, "run_times": {"this_property": ["Our DFT code, r²SCAN+rVV10 relaxation in a fixed cell, 6 runs (28 atoms, 60 k-points): from 23 s (1 step) to 73 s (5 steps) on 16 vCPUs (AMD EPYC), summing to 5.5 min.", "Our DFT code, r²SCAN+rVV10 single point with band energies, 3 runs (28 atoms, bands at 29 k-points): from 20 s to 24 s (both of those: 18 k-points) on 16 vCPUs (AMD EPYC), summing to 65 s.", "Together these used 1.8 vCPU-hours."]}}